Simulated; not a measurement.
{"formula": "Y2Ti2O7", "space_group": "Fd-3m", "property": "the optical frequencies, with the atoms that move in each", "method": {"name": "lattice dynamics at Γ, starting from the crystal as relaxed in MS2", "program": "VASP 6.6.1", "run_in": "MS2", "as_run": ["VASP calculated the vibrations at Γ from displacements in MS2, for the relaxed crystal."], "in_general": "The harmonic frequencies at the zone centre of the primitive cell are calculated in the ground state's own method and magnetic order, for a metal or an insulator. They leave out the longitudinal shift, anharmonicity and the rest of the zone, so they can't show that a crystal is stable. Against 15 or more crystals' measurements, r²SCAN's and HSE06's highest frequency was typically 2 or 3% off, more if soft. Our DFT code gives the force constants, or VASP the forces on displaced atoms, from which our own scripts take them. The scripts impose the crystal's symmetry and the acoustic sum rule, and find the modes."}, "notes": ["VASP calculated the vibrations at Γ from displacements in MS2, for the relaxed crystal."], "values": {"lowest_optical_vibration_at_Γ_in_cm⁻¹": 40, "highest_vibration_at_Γ_without_the_longitudinal_shift_in_cm⁻¹": 781}, "structure": {"origin_choice": 2, "cell": {"a": 10.089}, "sites": [["Y", "16c", 0, 0, 0], ["Ti", "16d", 0.5, 0.5, 0.5], ["O", "8a", 0.125, 0.125, 0.125], ["O", "48f", 0.4201, 0.125, 0.125]], "relaxed_in": "MS2", "starting_structure": "a measured one from the Crystallography Open Database"}, "notes_on_the_results": {"notes": ["Optical vibrations at Γ in cm⁻¹, each with the element that has the largest share of its kinetic energy: 40 (×3, 90% Y), 72 (×3, 89% Ti), 74 (×3, 77% Ti), 96 (×2, 93% Y), 131 (×3, 59% Y), 181 (×2, 79% O), 187 (×3, 58% O), 246 (×3, 77% O), 262 (×3, 100% O), 293 (×3, 100% O), 296 (48% O), 304 (×3, 100% O), 324 (×2, 100% O), 370 (×3, 60% Ti), 395 (52% Ti), 411 (44% O), 437 (×3, 87% O), 438 (×3, 100% O), 483 (×2, 73% Ti), 503 (100% O), 540 (×3, 70% O), 546 (×3, 100% O), 565 (×3, 100% O), 586 (×3, 100% O), 781 (×3, 100% O). In a polar crystal these are the transverse frequencies.", "Each element's frequency in cm⁻¹, if one of its atoms moved in every primitive cell, all in step, with the other atoms held, as a root mean square over sites and directions: Y 183, Ti 294 and O 443. The root mean square of all the frequencies at Γ, with the three acoustic ones as zero, is 383 cm⁻¹."]}, "run_times": {"this_calculation": ["VASP, MS2 forces in one displaced cell for Γ phonons, 6 runs (22 atoms, 4×4×4 k-mesh): 5.7 to 7.6 min each on 16 vCPUs (AMD EPYC), summing to 39 min."]}}